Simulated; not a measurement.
{"formula": "C12H8ClNO2S2", "space_group": "P-1", "property": "spin–orbit splittings at the band edges", "method": {"name": "r²SCAN with spin–orbit coupling", "program": "dft", "known_error": "In our tests on 11 semiconductors with no atom heavier than tellurium, r²SCAN's split-off energies were typically 5% under the measured ones (in Carrier and Wei, arXiv:cond-mat/0403409), while its gaps are usually too narrow, and its spin splittings have had only one test against measurement (Sakano et al., arXiv:1205.3005)."}, "notes": ["The bands, and so the gap, were made self-consistent with spin–orbit coupling, with no atom moved.", "The crystal has an inversion, which with time reversal keeps every level twofold, so no band's spins are split.", "Coordinates of k are in the reciprocal axes of the conventional cell."], "caution": "The crystal's structure or ground state is in some doubt; see the notes after the results.", "structure": {"cell": {"a": 6.868, "b": 7.743, "c": 11.32, "alpha": 81.56, "beta": 80.1, "gamma": 84.41}, "sites": [["C", "2i", 0.0136, 0.2128, 0.4052], ["C", "2i", 0.039, 0.2942, 0.6336], ["C", "2i", 0.1414, 0.6806, 0.4091], ["C", "2i", 0.1539, 0.721, 0.5237], ["C", "2i", 0.192, 0.1873, 0.4492], ["C", "2i", 0.2069, 0.2277, 0.5625], ["C", "2i", 0.229, 0.9055, 0.8813], ["C", "2i", 0.2394, 0.0597, 0.9264], ["C", "2i", 0.2411, 0.7461, 0.9564], ["C", "2i", 0.2605, 0.0529, 0.0473], ["C", "2i", 0.2674, 0.736, 0.078], ["C", "2i", 0.2746, 0.8947, 0.1212], ["H", "2i", 0.006, 0.1843, 0.3154], ["H", "2i", 0.0512, 0.3316, 0.7204], ["H", "2i", 0.2105, 0.9041, 0.7885], ["H", "2i", 0.231, 0.1846, 0.8697], ["H", "2i", 0.2687, 0.1727, 0.0845], ["H", "2i", 0.293, 0.6992, 0.5588], ["H", "2i", 0.2952, 0.8939, 0.2139], ["H", "2i", 0.3481, 0.2098, 0.5946], ["O", "2i", 0.2139, 0.5977, 0.7982], ["O", "2i", 0.2207, 0.4505, 0.9756], ["N", "2i", 0.2242, 0.5897, 0.906], ["S", "2i", 0.2888, 0.5324, 0.1723], ["S", "2i", 0.3664, 0.6002, 0.3251], ["Cl", "2i", 0.4026, 0.1096, 0.3578]], "relaxed_in": "r²SCAN+rVV10", "starting_structure": "a measured one from the Crystallography Open Database"}, "values": {"r²SCAN_gap_without_the_coupling_eV": 1.68, "r²SCAN_gap_with_the_coupling_eV": 1.67, "valence_top_at": "zone-boundary point k = (0, 0.5, 0.5)", "conduction_bottom_at": "near k = (−0.29, 0.33, 0.42)", "valence_spin_splitting_meV": 0, "valence_spin_splitting_coefficient_α_eV_Å": 0, "conduction_spin_splitting_meV": 0, "conduction_spin_splitting_coefficient_α_eV_Å": 0}, "ground_state": {"method": "r²SCAN+rVV10", "program": "dft", "energy_above_hull_meV_per_atom": 387, "magnetic_order": "none"}, "notes_on_the_results": {"notes": ["Without the coupling, neither edge is a threefold level that lies clear of the other bands, so no split-off energy is given.", "The remaining notes are on the crystal's structure and ground state.", "In our tests on crystals of molecules, so narrow a gap in r²SCAN+rVV10 was typically 25 to 40% narrower than HSE06's, which may itself be too narrow."]}, "run_times": {"this_property": ["r²SCAN single point, 2 runs (52 atoms): 11 s (80 k-points) and 12 s (18 k-points) on 16 vCPUs.", "r²SCAN single point with band energies, 2 runs (52 atoms, 18 k-points): 18 s (bands at 23 k-points) and 30 s (bands at 74 k-points) on 16 vCPUs (Intel Xeon).", "r²SCAN+SOC single point with band energies (52 atoms, 18 k-points, with a search for the band edges over many further k-points): 44 s on 16 vCPUs (Intel Xeon).", "Together these used 31 vCPU-minutes."]}}